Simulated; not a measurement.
{"formula": "RbCuPaTe4", "space_group": "P2_1/m", "property": "electric field gradients and quadrupole couplings", "method": {"name": "r²SCAN+rVV10", "program": "dft", "known_error": "In our tests on 74 crystals, 83 quadrupole couplings of various elements lay typically 10% from the measured ones, and within 25% four times in five, though small ones can be far off."}, "notes": ["The gradients are for atoms at rest. Vzz is the tensor's principal value of largest size. A coupling is the size of eQVzz/h, for the isotope's tabulated quadrupole moment Q (Stone, IAEA, INDC(NDS)-0833, 2021). A site's number counts its element's sites in the structure's order.", "Spin–orbit coupling is left out, which can move the gradients at and beside Pa and Te. In our tests it moved some heavy elements' by next to nothing, and Bi's in Bi₂Se₃ by over half.", "The remaining notes are on the crystal's structure and ground state.", "Few compounds of Pa have been made, so a missing competing phase is likelier than usual.", "DFT can miss strong correlation in the 5f bands of protactinium, so the real states at the Fermi level may be quite different."], "caution": "Some of these results are doubtful; see the notes after them.", "values": {"sites": {"Rb": {"Vzz_1e21_V_per_m2": 1.91, "asymmetry": 0.68, "isotope": "87Rb", "quadrupole_coupling_size_MHz": 6.17, "highest_NQR_line_MHz": 3.32}, "Cu": {"Vzz_1e21_V_per_m2": -3.35, "asymmetry": 0.43, "Vzz_axis": "towards a neighbouring Te", "isotope": "63Cu", "quadrupole_coupling_size_MHz": 17.8, "highest_NQR_line_MHz": 9.19}, "Pa": {"Vzz_1e21_V_per_m2": null}, "Te1": {"Vzz_1e21_V_per_m2": 18.2, "asymmetry": 0.01}, "Te2": {"Vzz_1e21_V_per_m2": -11.6, "asymmetry": 0.43}, "Te3": {"Vzz_1e21_V_per_m2": 40.7, "asymmetry": 0.35}}}, "structure": {"cell": {"a": 7.382, "b": 6.33, "c": 9.988, "beta": 108.88}, "sites": [["Rb", "2e", 0.2143, 0.25, 0.049], ["Cu", "2e", 0.7285, 0.25, 0.6672], ["Pa", "2e", 0.274, 0.25, 0.5616], ["Te", "2e", 0.5591, 0.25, 0.8493], ["Te", "2e", 0.565, 0.25, 0.4032], ["Te", "4f", 0.0163, 0.5064, 0.701]], "relaxed_in": "r²SCAN+rVV10", "starting_structure": "a calculated one from the Alexandria database"}, "ground_state": {"method": "r²SCAN+rVV10", "program": "dft", "energy_above_hull_meV_per_atom": 9, "magnetic_order": "none"}, "notes_on_the_results": {"notes": ["In 10²¹ V/m², Vzz comes out as +26.4 (asymmetry 0.45) at Pa. That isn't given as a value, since the f shell may be partly filled, and this calculation can't be relied on for which of its orbitals are filled.", "By Löwdin's projections, Cu's d orbitals hold 9.76 electrons, and dxy + dx²−y² − (dxz + dyz)/2 − dz² is 0.00, with z along the axis of Vzz. These counts move charge from anions to cations, so they compare only between sites with like neighbours, and to about 0.03 electron. A positive imbalance makes Vzz more positive, but uneven p orbitals, which aren't counted, often outweigh it.", "At Rb, Te1, Te2 and Te3, a coarser mesh of k-points may change the gradient by up to a quarter, or by 0.04 × 10²¹ V/m² where it is small.", "The remaining notes are on the crystal's structure and ground state.", "Spin–orbit coupling takes the ground state's density of states at the Fermi level from 0.16 to 0.25 per eV per atom."]}, "run_times": {"this_property": ["r²SCAN+rVV10 single point with electric field gradients, 2 runs (14 atoms): 81 s (440 k-points) and 84 s (210 k-points) on 16 vCPUs (Intel Xeon).", "r²SCAN+rVV10 single point (14 atoms, 210 k-points): 59 s on 16 vCPUs (Intel Xeon).", "Together these used 60 vCPU-minutes."]}}